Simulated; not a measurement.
{"formula": "CsAu(IO3)4", "space_group": "C2", "property": "Bader charges", "method": {"name": "r²SCAN, with Bader's analysis of the density", "program": "our DFT code", "known_error": "In our tests on over 100 crystals, our DFT code's and VASP's mean charges of an element differed by 0.01 e in the median, and by about 0.3 e at most, in perchlorates, where our DFT code's match a calculation with all the electrons."}, "notes": ["Sites are numbered by element in the order of the structure's list, and are given only where an element's atoms differ by 0.05 e or more.", "A Bader charge is not an oxidation state: in a salt it's usually smaller, and in an alloy it also counts how the atoms share the space.", "Our own script averages the atoms' charges, and gives any maximum of the density on a bond between two like atoms of a non-metal or metalloid to those atoms.", "The values leave out spin–orbit coupling.", "The remaining notes are on the crystal's structure and ground state.", "In our tests on compounds of Rh, Ir, Pd, Pt or Au with oxygen or a halogen, the gap in r²SCAN was typically 30 to 50% narrower than HSE06's, which may itself be too wide."], "caution": "The crystal's structure or ground state is in some doubt; see the notes after the results.", "values": {"mean_charges_e": {"Cs": 0.91, "Au": 1.27, "I": 2.67, "O": -1.07}, "charges_of_unlike_sites_e": {"O1": -1.11, "O2": -1.0, "O3": -0.99, "O4": -1.1, "O5": -1.12, "O6": -1.11}, "mean_basin_volumes_Å3": {"Cs": 33.0, "Au": 19.6, "I": 17.5, "O": 16.0}}, "structure": {"cell": {"a": 13.882, "b": 5.673, "c": 8.477, "beta": 108.63}, "sites": [["Cs", "2a", 0, -0.0013, 0], ["Au", "2b", 0, 0.8193, 0.5], ["I", "4c", 0.155, 0.5262, 0.349], ["I", "4c", 0.1788, 0.5765, 0.8308], ["O", "4c", 0.0334, 0.455, 0.2042], ["O", "4c", 0.0986, 0.8389, 0.7283], ["O", "4c", 0.1184, 0.8257, 0.4139], ["O", "4c", 0.1517, 0.3624, 0.5292], ["O", "4c", 0.202, 0.699, 0.0361], ["O", "4c", 0.2069, 0.1661, 0.2076]], "relaxed_in": "r²SCAN", "starting_structure": "a measured one from the Crystallography Open Database"}, "ground_state": {"method": "r²SCAN", "program": "our DFT code", "energy_above_hull_meV_per_atom": 5, "magnetic_order": "none"}, "notes_on_the_results": {"notes": ["The remaining notes are on the crystal's structure and ground state.", "The crystal lies 5 meV per atom above another structure of this formula, a measured one (COD 4336344) in space group P-1."]}, "run_times": {"this_property": ["Our DFT code, r²SCAN single point with Bader charges (18 atoms, 135 k-points): 19 s on 16 vCPUs (AMD EPYC)."]}}